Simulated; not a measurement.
{"material": "amorphous SiO₂/largely crystalline HfO₂ with an oxide layer of 50% Ce and 50% Ti", "family": "dipole layers between amorphous silica and largely crystalline hafnia", "design": {"dopant": "Ti", "codopant": "Ce", "share": 50}, "added_cations_1e14_per_cm2": {"Ce": 3.63, "Ti": 3.63}, "method": "Learned potentials made this structure. NEP89 quenched the two films, and PET-MAD relaxed them, and then, with every mass set to 25 u, melted the middle of the stack at 5000 K, held it at 3200 K for 4.5 ps, cooled it to 1400 K in 9 ps and then to 100 K, and relaxed it. r²SCAN at 500 eV (PAW, Γ point, dipole correction) then relaxed it for up to 12 steps, towards 0.12 eV/Å. Atoms tagged 0 stayed where the potentials put them, and those tagged 2 moved as one body. The undoped stacks' and crystalline oxides' values were calculated beforehand in the DFT code, with the same PAW files. A threshold shift is the vacuum step of a blank, which is the same stack with a layer of HfO₂, less this stack's.", "check_against_measurements": "This method missed its check: for six elements, differences between mean shifts were 0.32 V off, where 0.25 was allowed and predicting no change gives 0.44. That supports a large change's direction, and not its size. The other quantities are unchecked. No measured shift was compared for Ce. Measured with Ti alone, in other stacks: about +0.25 V for 1 nm of its oxide (Maeng et al., Applied Physics Letters 96, 082905, 2010).", "limits": "There is no silicon channel, gate metal or fixed charge, and the layer was put at the interface by hand. The potentials have no explicit long-range electrostatics. PET-MAD's energies favour large dipoles more than r²SCAN's do, so it probably exaggerates differences between layers. The slab's free faces can set its gap. The melt's height is fixed by an assumed volume for each oxide, which the added thickness mostly repeats.", "note": "This is one small glass. Its step scatters from glass to glass by 0.6 to 1.2 V, depending on the layer, so only the mean of many is a prediction. A state's shares are as the DFT code divides it among the atoms, and another division would give other shares.", "zero_of_the_shifts": "The blank only adds HfO₂ to HfO₂, which should shift nothing, yet its vacuum step lies 0.26 ± 0.05 V from that of the stack with no layer, for an unknown cause. So the zero of these shifts is unsure by about that much, and those from the blank were mostly more negative than the measured ones.", "threshold_shift_of_all_cells_V": {"mean": -0.348, "standard_error": 0.055, "cells": 124, "mean_from_the_stack_with_no_layer": -0.085}, "r2SCAN": {"vacuum_step_hafnia_less_silica_eV": -1.665, "slab_gap_eV": 1.512, "highest_filled_state_shares": {"Si": 0.01, "O": 0.93, "Hf": 0.04, "Ce": 0.0, "Ti": 0.02}, "lowest_empty_state_shares": {"Si": 0.0, "O": 0.04, "Hf": 0.0, "Ce": 0.95, "Ti": 0.0}, "threshold_shift_V": 1.044, "largest_force_left_eV_per_angstrom": 0.057, "dopants": {"Ce": {"effective_coordination_number": 4.87, "oxygen_bond_angstrom": 2.212, "share_of_its_oxygens_on_Si": 0.42, "share_of_its_oxygens_on_Hf": 0.58}, "Ti": {"effective_coordination_number": 4.72, "oxygen_bond_angstrom": 1.9, "share_of_its_oxygens_on_Si": 0.37, "share_of_its_oxygens_on_Hf": 0.58}}, "Si_O_Si_bridges": 39, "oxygens_on_one_Si": 19, "O_O_bonds": 0}, "structure_from_the_learned_potentials": {"cell_angstrom": [10.5, 10.5, 30.0], "elements": "Si O O Si Si O O O O Si O O O Si O Si O Si O O O O Si O Si Si Si Si O O Si O O O Si Si Si Si O O O O Si O O O Si O O O O O O O O Si O O O O O O O O O Si O Si O Si O Si O O O Hf O O Hf O Hf Hf Hf O O Hf Hf O Hf O O O Hf O Hf O O O O O Hf Hf O O Hf O Hf O O O O O O Hf Hf O O Hf O O O O O Hf O Hf O O O Hf O Hf O O O Hf Hf O O Hf O O O O O O O Ce O O O O Ti O Ti Ce O O Ce O O Ce Ti O O Ti O O", "tags": "011110101110101011011100011100110011010010000101001111111101111000100001212211212121211222211211112122212211112111122122121122222212211212112121111111111111111111111111", "positions_angstrom": [[6.169, 8.598, 8.869], [8.868, 4.149, 11.976], [9.991, 3.308, 9.792], [8.554, 8.075, 12.758], [7.028, 0.007, 16.314], [3.147, 6.063, 7.11], [1.031, 3.459, 11.824], [7.966, 6.501, 6.367], [5.552, 8.043, 10.267], [6.188, 8.56, 14.215], [7.089, 1.631, 16.359], [3.481, 0.656, 8.53], [5.189, 4.654, 13.804], [1.668, 5.991, 7.8], [5.557, 9.118, 12.769], [1.436, 3.488, 6.501], [4.961, 8.134, 15.196], [8.268, 2.849, 16.718], [7.749, 8.847, 9.061], [9.892, 4.646, 14.347], [5.457, 1.019, 10.532], [1.608, 7.712, 11.807], [9.06, 3.06, 6.847], [9.16, 4.525, 7.491], [2.323, 1.757, 8.718], [10.214, 4.194, 11.102], [4.049, 5.325, 12.912], [0.883, 7.102, 10.48], [2.502, 4.258, 5.488], [5.231, 5.897, 5.71], [8.859, 7.89, 9.79], [7.74, 3.634, 15.322], [0.892, 1.212, 9.239], [1.892, 6.64, 9.28], [4.739, 8.256, 11.637], [10.288, 4.993, 15.84], [6.396, 6.218, 6.854], [2.152, 9.248, 12.122], [6.425, 4.864, 7.791], [9.197, 1.808, 7.88], [9.973, 7.855, 13.51], [5.918, 7.503, 7.71], [6.14, 3.351, 7.214], [2.119, 2.193, 7.165], [5.834, 2.175, 8.284], [2.82, 2.817, 9.848], [3.899, 4.96, 6.137], [3.495, 9.233, 11.224], [10.445, 3.09, 5.906], [4.702, 3.563, 6.465], [2.566, 9.139, 13.694], [2.812, 2.026, 12.527], [7.029, 2.414, 13.252], [0.155, 5.732, 10.904], [4.357, 6.832, 12.347], [2.633, 3.182, 11.418], [3.592, 4.461, 11.617], [8.843, 1.011, 10.38], [7.493, 2.953, 6.332], [2.63, 5.31, 13.867], [8.359, 7.386, 11.261], [10.411, 8.355, 10.06], [0.447, 0.808, 18.566], [9.209, 6.753, 8.698], [0.376, 6.528, 6.88], [5.028, 0.92, 8.948], [7.343, 7.517, 13.744], [9.854, 1.72, 9.362], [5.696, 10.062, 8.448], [9.309, 6.097, 7.25], [1.32, 4.409, 7.861], [2.736, 4.641, 15.408], [7.416, 10.073, 22.694], [2.24, 8.723, 20.821], [2.162, 2.338, 24.46], [5.666, 3.709, 22.985], [3.666, 3.606, 18.918], [0.569, 5.826, 18.912], [3.918, 6.293, 24.087], [4.244, 0.504, 19.539], [2.166, 3.708, 22.987], [5.654, 9.649, 19.039], [9.165, 8.959, 22.987], [8.357, 9.967, 17.037], [5.668, 5.147, 24.511], [7.579, 2.217, 20.305], [0.44, 7.359, 20.388], [7.414, 7.547, 22.503], [0.418, 6.294, 24.087], [0.413, 7.546, 22.503], [9.166, 7.589, 24.46], [5.529, 8.624, 20.851], [2.213, 10.056, 19.053], [5.667, 10.398, 24.51], [1.052, 2.037, 16.936], [2.611, 0.738, 17.352], [9.284, 8.71, 20.873], [9.68, 2.077, 16.386], [2.163, 7.588, 24.462], [7.353, 5.344, 19.092], [2.165, 8.958, 22.989], [7.417, 6.294, 24.086], [3.91, 7.546, 22.504], [0.756, 3.337, 18.688], [0.416, 1.045, 24.085], [0.416, 10.072, 22.697], [0.432, 2.084, 20.328], [3.828, 8.56, 18.631], [7.317, 8.35, 18.982], [5.431, 6.066, 20.454], [0.412, 2.296, 22.501], [2.142, 6.111, 20.82], [6.932, 9.877, 14.824], [9.289, 4.746, 19.074], [7.267, 7.007, 20.419], [9.166, 10.397, 24.511], [3.909, 2.296, 22.501], [5.363, 4.947, 18.503], [0.417, 4.823, 22.698], [2.166, 10.396, 24.511], [2.096, 3.501, 20.879], [5.663, 2.339, 24.456], [0.186, 6.533, 16.049], [3.813, 7.301, 20.39], [2.168, 5.146, 24.512], [3.916, 1.045, 24.085], [9.163, 2.339, 24.456], [3.916, 4.822, 22.697], [5.663, 7.589, 24.459], [9.166, 3.71, 22.985], [5.802, 3.843, 16.982], [7.416, 1.046, 24.083], [3.915, 10.072, 22.697], [9.248, 3.539, 20.758], [1.106, 10.469, 12.094], [5.665, 8.96, 22.986], [3.817, 2.248, 20.378], [7.411, 2.298, 22.5], [5.717, 3.07, 20.687], [5.668, 3.103, 15.088], [9.167, 5.148, 24.511], [2.07, 0.96, 20.532], [7.417, 4.825, 22.695], [6.999, 0.537, 19.488], [0.604, 8.715, 18.877], [5.622, 10.057, 17.041], [4.873, 1.244, 14.75], [7.219, 0.804, 11.805], [8.156, 2.897, 18.418], [8.317, 9.655, 12.455], [3.038, 6.056, 16.138], [9.246, 1.015, 20.576], [1.096, 1.496, 13.156], [9.812, 1.945, 13.329], [2.129, 4.843, 19.405], [3.535, 10.453, 15.451], [1.498, 1.253, 14.935], [3.446, 6.031, 18.717], [9.105, 9.861, 19.006], [1.256, 4.12, 16.037], [9.187, 6.242, 20.505], [1.298, 7.509, 14.588], [4.049, 7.422, 16.84], [9.263, 4.525, 17.001], [2.525, 8.647, 16.253], [8.687, 3.338, 13.608], [3.621, 3.367, 15.592], [5.521, 6.656, 17.417]]}, "structure_after_r2SCAN": {"cell_angstrom": [10.5, 10.5, 30.0], "elements": "Si O O Si Si O O O O Si O O O Si O Si O Si O O O O Si O Si Si Si Si O O Si O O O Si Si Si Si O O O O Si O O O Si O O O O O O O O Si O O O O O O O O O Si O Si O Si O Si O O O Hf O O Hf O Hf Hf Hf O O Hf Hf O Hf O O O Hf O Hf O O O O O Hf Hf O O Hf O Hf O O O O O O Hf Hf O O Hf O O O O O Hf O Hf O O O Hf O Hf O O O Hf Hf O O Hf O O O O O O O Ce O O O O Ti O Ti Ce O O Ce O O Ce Ti O O Ti O O", "tags": "011110101110101011011100011100110011010010000101001111111101111000100001212211212121211222211211112122212211112111122122121122222212211212112121111111111111111111111111", "positions_angstrom": [[6.169, 8.598, 8.869], [8.869, 4.189, 11.912], [10.011, 3.313, 9.772], [8.592, 8.097, 12.718], [7.101, 0.07, 16.167], [3.147, 6.063, 7.11], [1.053, 3.464, 11.795], [7.966, 6.501, 6.367], [5.549, 8.03, 10.25], [6.218, 8.612, 14.122], [7.168, 1.69, 16.214], [3.481, 0.656, 8.53], [5.211, 4.738, 13.692], [1.668, 5.991, 7.8], [5.559, 9.157, 12.693], [1.436, 3.488, 6.501], [4.997, 8.189, 15.102], [8.329, 2.903, 16.6], [7.749, 8.847, 9.061], [9.98, 4.688, 14.243], [5.442, 1.024, 10.531], [1.612, 7.777, 11.773], [9.06, 3.06, 6.847], [9.16, 4.525, 7.491], [2.323, 1.757, 8.718], [10.235, 4.211, 11.069], [4.04, 5.384, 12.824], [0.888, 7.126, 10.464], [2.502, 4.258, 5.488], [5.231, 5.897, 5.71], [8.865, 7.896, 9.776], [7.796, 3.739, 15.241], [0.892, 1.212, 9.239], [1.892, 6.64, 9.28], [4.711, 8.306, 11.584], [10.362, 5.046, 15.737], [6.396, 6.218, 6.854], [2.141, 9.323, 12.035], [6.425, 4.864, 7.791], [9.197, 1.808, 7.88], [10.009, 7.909, 13.484], [5.918, 7.503, 7.71], [6.14, 3.351, 7.214], [2.119, 2.193, 7.165], [5.834, 2.175, 8.284], [2.832, 2.844, 9.808], [3.899, 4.96, 6.137], [3.49, 9.298, 11.147], [10.445, 3.09, 5.906], [4.702, 3.563, 6.465], [2.569, 9.261, 13.606], [2.867, 2.065, 12.471], [7.054, 2.499, 13.213], [0.193, 5.747, 10.914], [4.294, 6.91, 12.312], [2.66, 3.22, 11.369], [3.593, 4.521, 11.531], [8.835, 1.029, 10.376], [7.493, 2.953, 6.332], [2.631, 5.338, 13.772], [8.395, 7.367, 11.248], [10.413, 8.373, 10.03], [0.529, 0.815, 18.42], [9.209, 6.753, 8.698], [0.376, 6.528, 6.88], [5.028, 0.92, 8.948], [7.369, 7.554, 13.699], [9.854, 1.72, 9.362], [5.696, 10.062, 8.448], [9.309, 6.097, 7.25], [1.32, 4.409, 7.861], [2.786, 4.678, 15.302], [7.526, 10.058, 22.546], [2.348, 8.727, 20.671], [2.272, 2.323, 24.311], [5.776, 3.694, 22.836], [3.778, 3.644, 18.806], [0.671, 5.841, 18.79], [4.028, 6.278, 23.939], [4.35, 0.516, 19.406], [2.276, 3.693, 22.838], [5.761, 9.674, 18.891], [9.275, 8.944, 22.838], [8.435, 10.003, 16.852], [5.779, 5.132, 24.362], [7.677, 2.212, 20.172], [0.542, 7.374, 20.242], [7.524, 7.532, 22.354], [0.528, 6.279, 23.939], [0.523, 7.531, 22.354], [9.276, 7.574, 24.312], [5.638, 8.639, 20.699], [2.311, 10.074, 18.901], [5.778, 10.383, 24.361], [1.117, 2.073, 16.816], [2.707, 0.789, 17.224], [9.381, 8.7, 20.714], [9.748, 2.146, 16.265], [2.273, 7.573, 24.314], [7.452, 5.386, 18.948], [2.275, 8.943, 22.84], [7.528, 6.279, 23.938], [4.021, 7.531, 22.355], [0.852, 3.352, 18.558], [0.526, 1.03, 23.936], [0.526, 10.057, 22.548], [0.525, 2.081, 20.188], [3.927, 8.593, 18.475], [7.417, 8.373, 18.824], [5.534, 6.089, 20.319], [0.522, 2.281, 22.352], [2.259, 6.112, 20.691], [6.949, 9.96, 14.671], [9.379, 4.765, 18.955], [7.377, 7.037, 20.267], [9.276, 10.382, 24.362], [4.019, 2.281, 22.352], [5.464, 4.983, 18.371], [0.528, 4.808, 22.549], [2.277, 10.382, 24.362], [2.193, 3.496, 20.736], [5.773, 2.324, 24.307], [0.256, 6.586, 15.959], [3.92, 7.318, 20.25], [2.279, 5.131, 24.363], [4.026, 1.03, 23.937], [9.273, 2.324, 24.308], [4.026, 4.807, 22.548], [5.774, 7.574, 24.31], [9.276, 3.695, 22.836], [5.861, 3.886, 16.851], [7.527, 1.03, 23.935], [4.025, 10.057, 22.548], [9.347, 3.534, 20.619], [1.106, 10.55, 11.986], [5.775, 8.945, 22.837], [3.922, 2.254, 20.236], [7.522, 2.283, 22.351], [5.822, 3.066, 20.556], [5.731, 3.179, 14.946], [9.277, 5.133, 24.362], [2.169, 0.967, 20.378], [7.527, 4.81, 22.546], [7.11, 0.556, 19.309], [0.712, 8.725, 18.732], [5.704, 10.124, 16.908], [4.955, 1.314, 14.605], [7.205, 0.833, 11.803], [8.229, 2.935, 18.295], [8.333, 9.659, 12.378], [3.123, 6.093, 16.013], [9.342, 1.009, 20.426], [1.118, 1.565, 13.068], [9.823, 1.975, 13.26], [2.233, 4.856, 19.282], [3.626, 10.531, 15.322], [1.557, 1.31, 14.833], [3.536, 6.067, 18.574], [9.207, 9.873, 18.836], [1.318, 4.175, 15.949], [9.29, 6.248, 20.373], [1.371, 7.605, 14.541], [4.123, 7.451, 16.743], [9.342, 4.584, 16.895], [2.567, 8.687, 16.13], [8.737, 3.397, 13.546], [3.668, 3.399, 15.474], [5.612, 6.706, 17.286]]}, "run_times": ["melt and quench of 2 cells with the learned potential PET-MAD, 64 runs (168 atoms): 2,435 to 5,540 s each on 4 vCPUs (AMD EPYC, Intel Xeon).", "r²SCAN relaxation, 128 runs (168 atoms): 388 to 6,854 s each on 16 vCPUs (AMD EPYC, Intel Xeon).", "HSE06 single point, 3 runs (168 atoms): 588 to 840 s each on 16 vCPUs (AMD EPYC)."]}